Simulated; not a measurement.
{"formula": "LaMnFeC2", "space_group": "I-4m2", "property": "plasma frequency and Fermi velocity", "method": {"name": "r²SCAN", "program": "The DFT code and BoltzTraP2 26.3.1", "known_error": "In our tests on 28 metals, its plasma frequencies missed the measured ones by 13% in the median and were mostly too high, most of all in the magnets Fe and FeSn, at 1.7 and 2.6 times the measured."}, "notes": ["BoltzTraP2 interpolated the bands from 278 irreducible k-points. The sums over the Fermi surface are at 300 K, without spin–orbit coupling. The plasma frequency is Drude's, unscreened. All electrons are taken to have one mean free path λ, which isn't calculated. Correlations that make electrons heavier are left out.", "These are the figures of the magnetic order that is given, and can change much with that order.", "The remaining notes are on the crystal's structure and ground state.", "r²SCAN puts the magnetic metals Cr, Fe and Co too low in energy beside many of their compounds, so one that has been made can seem unstable, most of all where that element is among its competing phases.", "r²SCAN can give a metal moments that are too large, or that the real one lacks, and can choose the wrong order."], "values": {"plasma_frequency_eV": 3.65, "rms_fermi_velocity_1e5_m_per_s": 4.11, "resistivity_times_mean_free_path_1e-16_ohm_m2": 16.4, "lowest_plasma_frequency_eV": 2.67, "highest_plasma_frequency_eV": 4.05, "resistivity_times_mean_free_path_along_best_axis_1e-16_ohm_m2": 13.4, "resistivity_times_mean_free_path_along_worst_axis_1e-16_ohm_m2": 29.0, "spin_polarisation_of_current_percent": 20}, "structure": {"cell": {"a": 3.391, "c": 10.97}, "sites": [["La", "2a", 0, 0, 0], ["Mn", "2c", 0, 0.5, 0.25], ["Fe", "2d", 0, 0.5, 0.75], ["C", "4e", 0, 0, 0.344]], "relaxed_in": "r²SCAN", "starting_structure": "a calculated one from the Alexandria database"}, "ground_state": {"method": "r²SCAN", "program": "dft", "energy_above_hull_meV_per_atom": 101, "magnetic_order": "ferromagnetic"}, "notes_on_the_results": {"notes": ["The plasma frequency is 4.05 eV in the ab plane and 2.67 along c, with a root mean square of 3.65.", "The resistivity times λ is 13.4 × 10⁻¹⁶ Ω m² in the ab plane and 29.0 along c, with a harmonic mean of 16.4.", "The mean plasma frequency is 2.82 eV for the majority spin and 2.31 eV for the minority spin, which add in squares. In these sums the two spins have 0.17 and 0.21 states per eV and atom, with root-mean-square velocities of 4.78 and 3.49 × 10⁵ m/s. With one relaxation time, the current's spin polarisation is 20%, in favour of the majority spin."]}, "run_times": {"this_property": ["r²SCAN single point with band energies (5 atoms, 1,728 k-points, bands at 108 k-points, spin-polarised): 29 s on 4 vCPUs (AMD EPYC).", "r²SCAN single point with band energies, 2 runs (5 atoms, 1,728 k-points, spin-polarised): 17 s (bands at 278 k-points) and 17 s (bands at 320 k-points) on 16 vCPUs (AMD EPYC).", "BoltzTraP2, band interpolation and Boltzmann transport, 2 runs (5 atoms, 8 bands): 7 s (108 irreducible k-points) and 8 s (278 irreducible k-points) on 4 vCPUs (AMD EPYC).", "Together these used 12 vCPU-minutes."]}}